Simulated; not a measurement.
{"formula": "AuGa2", "space_group": "Fm-3m", "property": "the elastic constants, and the bulk, shear and Young's moduli, in a hybrid", "method": {"name": "small strains in a hybrid, starting from the crystal as relaxed in r²SCANh", "program": "dft", "run_in": "r²SCANh", "as_run": ["The DFT code strained the relaxed crystal in r²SCANh. Its stresses are corrected for a coarse k-mesh by runs of r²SCAN. r²SCAN has next to no gap there, so a second coarse mesh checks that correction. With unscreened exchange a metal's shear constants may be further off."], "in_general": "The crystal is strained slightly along each independent direction, in the hybrid that relaxed it and its own magnetic order. Each cell's atoms are relaxed on a coarse k-mesh, and r²SCAN's change of stress on a fine one corrects for that, except in a magnetic or correlated insulator, or where a strain nearly closes r²SCAN's gap. The moduli are Hill's means at 0 K. The DFT code relaxes the crystal and each strained cell's atoms, and gives the stresses. Our own scripts combine them and fit the constants.", "caveats": ["Those differ slightly, which adds to the error of any difference between the runs, and can by itself fail a check."]}, "caution": "Some of these results are doubtful; see the notes after them.", "structure": {"cell": {"a": 6.07}, "sites": [["Au", "4a", 0, 0, 0], ["Ga", "8c", 0.25, 0.25, 0.25]], "relaxed_in": "r²SCANh", "starting_structure": "a measured one from the Crystallography Open Database"}, "values": {"bulk_modulus_in_GPa": 89, "shear_modulus_in_GPa": 20, "Young's_modulus_in_GPa": 55}, "notes_on_the_results": {"notes": ["The DFT code strained the relaxed crystal in r²SCANh. Its stresses are corrected for a coarse k-mesh by runs of r²SCAN. r²SCAN has next to no gap there, so a second coarse mesh checks that correction. With unscreened exchange a metal's shear constants may be further off.", "Elastic constants in GPa (atoms relaxed under strains of about 2%): C₁₁ = 104, C₁₂ = 81.4, C₄₄ = 28.0.", "A polycrystal, by Hill's mean: bulk modulus 89.0 GPa, shear modulus 19.6 GPa, Young's modulus 54.7 GPa, Poisson's ratio 0.40.", "With 512 k-points on the coarse mesh in place of 343, the bulk and shear moduli are 92.2 and 21.4 GPa, and single strains' stiffnesses move by up to 27%.", "Held at r²SCANh's lattice and not its own, and with its atoms relaxed, r²SCAN gives a bulk modulus of 97.2 GPa and a shear modulus of 19.2 GPa."], "on_the_method": {"caveats": ["With 512 k-points on the coarse mesh in place of 343, the bulk and shear moduli are 92.2 and 21.4 GPa, and single strains' stiffnesses move by up to 27%."]}}, "run_times": {"this_calculation": ["r²SCAN relaxation in a fixed cell for the elastic constants (3 atoms, 17×17×17 k-mesh, 1 step): 9 s on 4 vCPUs (AMD EPYC).", "r²SCAN relaxation in a fixed cell for the elastic constants, 2 runs (3 atoms, 17×17×17 k-mesh, 3 steps): 27 to 61 s each on 16 vCPUs.", "r²SCANh relaxation in a fixed cell for the elastic constants, 2 runs (3 atoms, 7×7×7 k-mesh, 2 steps): 41 to 66 s each on 16 vCPUs (AMD EPYC).", "r²SCAN single point for the elastic constants, 4 runs (3 atoms): from 5 s (7×7×7 k-mesh) to 6 s (8×8×8 k-mesh) on 4 vCPUs (AMD EPYC), summing to 22 s.", "r²SCAN single point for the elastic constants, 2 runs (3 atoms, 17×17×17 k-mesh): 18 to 19 s each on 4 vCPUs (AMD EPYC).", "r²SCANh single point for the elastic constants, 2 runs (3 atoms, 8×8×8 k-mesh): 30 to 39 s each on 16 vCPUs.", "Together these used 75 vCPU-minutes."]}}